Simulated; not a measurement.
{"formula": "Ag3Sn", "space_group": "Imm2", "property": "phonon-limited electrical resistivity", "method": {"name": "Harmonic phonons and their coupling to the electrons by linear response in r²SCAN, without spin–orbit coupling, and then the Boltzmann equation, whose result our own script scales to the converged plasma energy", "program": "dft", "known_error": "In our tests it gave 0.35 to 1.6 times the measured resistivities of 37 compounds, and typically 0.85 times."}, "notes": ["The mesh of phonons stands for a supercell 11 Å wide. The electrons' smearing of 0.4 eV, with which the phonons were calculated, can hide a weak charge-density wave. For the sums over the Fermi surface, the phonons and their coupling were interpolated onto a much denser mesh.", "The resistivity that is given without an axis is the inverse of the conductivity's mean over directions, the mean free path is a mean too, and the plasma energy a root mean square.", "In our tests on 20 superconductors, λ in r²SCAN was typically 1.5 times the value inferred from experiment.", "The remaining notes are on the crystal's structure and ground state.", "r²SCAN puts grey tin, the reference for Sn, about 0.1 eV per atom too far below white tin, the metal (against the real difference in Mehl et al., arXiv:2010.07168). So a metal's formation energy can be about 0.1 eV too high for each Sn atom, as our fit to measured intermetallics also finds, with a wide scatter. That changes its energy above the hull only where elemental Sn is a competing phase."], "caution": "Some of these results are doubtful; see the notes after them.", "structure": {"cell": {"a": 3.149, "b": 9.442, "c": 5.113}, "sites": [["Ag", "2a", 0, 0, 0], ["Ag", "4d", 0, 0.2545, 0.3347], ["Sn", "2b", 0, 0.5, 0.9918]], "relaxed_in": "r²SCAN", "starting_structure": "a calculated one from the Alexandria database"}, "values": {"resistivity_300K_microohm_cm": 9.3, "resistivity_by_axis_300K_microohm_cm": {"a": 9.2, "b": 9.9, "c": 9.0}, "resistivity_rise_300K_percent_per_K": 0.34, "resistivity_77K_microohm_cm": 2.0, "resistivity_of_8nm_wire_along_best_of_three_axes_300K_microohm_cm": 18, "current_weighted_mean_free_path_300K_nm": 13, "drude_lifetime_300K_fs": 10, "electronic_thermal_conductivity_by_wiedemann_franz_300K_W_per_m_K": 79, "plasma_energy_eV": 7.2, "plasma_energy_by_axis_eV": {"a": 7.3, "b": 7.0, "c": 7.4}, "root_mean_square_fermi_speed_1e6_m_per_s": 1.18, "states_of_both_spins_at_fermi_level_per_eV_per_atom": 0.27, "electron_phonon_coupling_lambda": 0.4, "transport_electron_phonon_coupling": 0.41, "phonon_energy_below_which_half_of_the_transport_coupling_lies_meV": 8.3, "phonon_energy_below_which_half_of_the_resistivity_at_77K_lies_meV": 7.9}, "measured": ["Measured on Ag3Sn (Cu3Ti type (oP8), Pmmn): resistivity 12.5 μΩ cm."], "ground_state": {"method": "r²SCAN", "program": "dft", "energy_above_hull_meV_per_atom": 61, "magnetic_order": "none"}, "notes_on_the_results": {"notes": ["In μΩ cm, the resistivity is 1207 times the transport coupling, λ_tr, over the square of the plasma energy in eV, times 0.99 for how fully 300 K excites the phonons, and times 0.99 for the rest: the current favours the states that scatter least, and the bands change within kT of the Fermi level. The rise with temperature and the value at 77 K are by Ziman's formula, which at 77 K lay 10 to 80% above the full Boltzmann equation in our tests.", "The wire is a square one along a, the best of three directions at right angles, whose walls scatter every electron diffusely. Wires in other directions may differ: in our two tests on cubic metals, they gave up to 7% more in NiAl, and about twice as much in ReO₃.", "The mean free path isn't scaled to the converged plasma energy, and its convergence with the mesh for the Fermi surface wasn't checked. With an eighth of the points on the mesh for the Fermi surface, the resistivity comes out within 1%, and the wire's differs by under 1%. The full mesh's density of states is within 3% of the converged one. The phonons' own mesh wasn't refined. At q = (0, 0.5, 0.5) and q = (0.5, 0.5, 0) in the reciprocal axes of the cell that is given, where a distortion would double the primitive cell, the phonons are merely interpolated, so an instability there could be missed.", "The remaining notes are on the crystal's structure and ground state.", "Another structure of this formula, one built by analogy in space group Cmcm, lies 43 meV per atom below the crystal.", "Another structure of this formula, a measured one (COD 9011118) in space group Pmmn, lies 41 meV per atom below the crystal."]}, "run_times": {"this_property": ["r²SCAN single point (4 atoms, 128 k-points): 8 s on 4 vCPUs (Intel Xeon).", "r²SCAN relaxation (4 atoms, 480 k-points, 5 steps): 25 s on 4 vCPUs (Intel Xeon).", "r²SCAN relaxation (4 atoms, 3,000 k-points, 4 steps): 12 s on 16 vCPUs (AMD EPYC).", "r²SCAN DFPT electron–phonon coupling with its ground state, Boltzmann resistivity and Eliashberg equations (4 atoms, 432 k-points, 16-point q-mesh, 8,192-point fine k- and q-mesh): 25 min on 60 vCPUs (AMD EPYC).", "Together these used 25 vCPU-hours."]}}